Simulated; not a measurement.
{"formula": "PbSO4", "space_group": "Pnma", "property": "the electronic and static permittivities, Born charges and optical vibrations at Γ", "method": {"name": "the dielectric response, starting from the crystal as relaxed in r²SCAN+D3", "program": "our DFT code", "run_in": "r²SCAN+D3", "as_run": ["Our DFT code calculated the response to a field and the vibrations at Γ by perturbation theory in r²SCAN+D3, for the relaxed crystal."], "by_quantity": ["birefringence: r²SCAN+D3, of the electrons alone, at long wavelengths; in size", "refractive index: r²SCAN+D3, of the electrons alone, at long wavelengths"], "in_general": "Perturbation theory gives the electronic permittivity and, except in most magnets, the Born charges. Where it can't take the ground state's functional, another stands in. Harmonic vibrations give the ions' part. Against measurements, r²SCAN's electronic permittivity was typically 5% off (HSE06's 2%), at worst 31% high or 66% low, and the top frequency 3%. Across 120 crystals, r²SCAN's static permittivity was typically 4% off below 20, and 21% above. Our DFT code gives the electrons' response and force constants. A repeat uses VASP. Our own scripts take slopes where runs give only forces or Berry phases, impose symmetry and sum rules, find the modes, and apply Gonze and Lee's formulas."}, "notes": ["Our DFT code calculated the response to a field and the vibrations at Γ by perturbation theory in r²SCAN+D3, for the relaxed crystal."], "caution": "Some of these results are doubtful; see the notes after them.", "structure": {"cell": {"a": 8.43, "b": 5.382, "c": 6.948}, "sites": [["Pb", "4c", 0.1864, 0.25, 0.1674], ["S", "4c", 0.0655, 0.25, 0.6838], ["O", "4c", 0.1976, 0.25, 0.5434], ["O", "4c", 0.4095, 0.25, 0.9087], ["O", "8d", 0.0812, 0.0254, 0.8088]], "relaxed_in": "r²SCAN+D3", "starting_structure": "a measured one from the Crystallography Open Database"}, "values": {"electronic_permittivity": 3.56, "static_permittivity": null, "refractive_index": 1.886, "birefringence": 0.017, "lowest_optical_vibration_at_Γ_in_cm⁻¹": -14, "highest_vibration_at_Γ_without_the_longitudinal_shift_in_cm⁻¹": 1215, "highest_vibration_at_Γ_with_the_longitudinal_shift_in_cm⁻¹": 1229}, "notes_on_the_results": {"notes": ["Electronic permittivity ε∞, with the ions held: 3.60 along a, 3.53 along b and 3.54 along c, with a mean of 3.56. Well below the gap and above the vibrations, the mean gives a refractive index of 1.886, and the birefringence is 0.017.", "Born charges in e, as means over directions: Pb +3.53 (principal values +3.23, +3.40 and +3.94), S +3.85, O1 −1.80 (principal values −2.74, −1.43 and −1.22), O2 −1.68 (principal values −2.87, −1.15 and −1.02), O3 −1.95 (principal values −2.70, −1.69 and −1.47).", "The static permittivity is too unsure to count as a result. It rests on a polar vibration so soft, at 30 cm⁻¹, that a small error in the forces would change it by more than a fifth. As calculated, the static permittivity would be 36.3 along a, 91.2 along b and 28.8 along c, with a mean of 52.1.", "Optical vibrations at Γ, without the longitudinal shift, run from 14i to 1215 cm⁻¹, and number 69. The lowest one's kinetic energy is 83% Pb and 17% O, and the highest one's 56% O and 44% S. With the field that a long polar wave brings, the highest frequency in any direction is 1229 cm⁻¹."], "on_the_method": {"caveats": ["The static permittivity is too unsure to count as a result. It rests on a polar vibration so soft, at 30 cm⁻¹, that a small error in the forces would change it by more than a fifth."]}}, "run_times": {"this_calculation": ["Our DFT code, r²SCAN+D3 DFPT Γ-point phonons, permittivity and Born charges with their ground state (24 atoms, 36 k-points, 144-point k-mesh for the field's response in a reduced basis): 8.9 min on 16 vCPUs (Intel Xeon)."]}}